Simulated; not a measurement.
{"formula": "Ag2SnTe3", "space_group": "Cmc2_1", "property": "Mössbauer parameters", "of": {"nucleus": "119Sn"}, "method": {"name": "r²SCAN+rVV10", "program": "dft", "known_error": "In our tests its isomer shifts missed 27 measured ones by 0.12 mm/s on average, and its splittings were typically a quarter off, and too large for tin(II)."}, "notes": ["The parameters are for atoms at rest. Velocities are for the γ ray of 23.87 keV. The splitting has the sign of eQVzz, for the excited level's tabulated quadrupole moment Q of −132 mb (Stone, IAEA, INDC(NDS)-0833, 2021).", "The isomer shift is against CaSnO₃ or SnO₂, from the density at the nucleus by a straight line that is fitted to the measured shifts of 27 sites. How well it ranks similar crystals hasn't been tested.", "Spin–orbit coupling is left out, which can move the gradients at and beside Sn and Te. In our tests it moved some heavy elements' by next to nothing, and Bi's in Bi₂Se₃ by over half.", "The remaining notes are on the crystal's structure and ground state.", "The ground state's two gaps alone don't show whether spin–orbit coupling has inverted the bands.", "r²SCAN+rVV10 puts Cu's and Ag's filled d levels too high, so such a compound's gap is typically 0.6 to 1.1 eV too narrow, and can close.", "With spin–orbit coupling a gap in r²SCAN+rVV10 is usually too narrow, unless the bands are inverted, so it needn't be nearer the real one than the gap without."], "caution": "The crystal's structure or ground state is in some doubt; see the notes after the results.", "values": {"sites": {"Sn": {"isomer_shift_mm_per_s": 1.99, "quadrupole_splitting_mm_per_s": 0.91, "Vzz_1e21_V_per_m2": -10.1, "asymmetry": 0.75, "Vzz_axis": "along a"}}}, "structure": {"cell": {"a": 13.549, "b": 7.816, "c": 7.472}, "sites": [["Ag", "8b", 0.1654, 0.1611, 0], ["Sn", "4a", 0, 0.3297, 0.4764], ["Te", "4a", 0, 0.3265, 0.8597], ["Te", "8b", 0.1693, 0.17, 0.369]], "relaxed_in": "r²SCAN+rVV10", "starting_structure": "a calculated one from the Open Quantum Materials Database"}, "ground_state": {"method": "r²SCAN+rVV10", "program": "dft", "energy_above_hull_meV_per_atom": 48, "magnetic_order": "none"}, "notes_on_the_results": {"notes": ["By Löwdin's projections, Sn's valence shell holds 1.41 s and 2.23 p electrons, of which the p orbital along the axis of Vzz holds 0.78 electrons, and the two across it 0.73 each on average. These counts move charge from anions to cations, so they compare only between sites with like neighbours, and to about 0.03 electron. In our tests an imbalance of under 0.2 electron followed the gradient poorly. In a few test crystals an s electron was worth about +3.6 mm/s of shift, and a p electron −0.4.", "The remaining notes are on the crystal's structure and ground state.", "Another structure of this formula, one built by analogy in space group Cc, lies 9 meV per atom below the crystal."]}, "run_times": {"this_property": ["r²SCAN+rVV10 single point with electric field gradients (12 atoms, 90 k-points): 47 s on 4 vCPUs (AMD EPYC).", "r²SCAN+rVV10 single point (12 atoms, 90 k-points): 65 s on 4 vCPUs (AMD EPYC).", "Together these used 7.5 vCPU-minutes."]}}